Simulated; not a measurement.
{"formula": "KAgAuBr6", "space_group": "P1", "property": "relaxed structure and formation energy", "method": {"name": "r²SCAN+rVV10", "program": "dft"}, "notes": ["The values with spin–orbit coupling rest on a further run, with no atom moved and the spins started along c. All the others leave it out.", "The hull is built from a list of measured and predicted phases of these elements, in the same method. Most of those were relaxed by a learned potential and then loosely by DFT, which in a few left the potential's cell as it was.", "In our tests the cohesive energies of 22 transition metals missed by 0.4 eV per atom on average, and a compound carries its elements' errors in proportion.", "A label such as Br1 counts that element's sites, in the structure's order.", "The formation energy is relative to bcc K, fcc Ag, fcc Au and solid Br₂.", "Our list of phases has no other structure of this formula, so none was compared.", "r²SCAN+rVV10 can choose the wrong magnetic order, or give one to a crystal that really has none."], "caution": "Some of these results are doubtful; see the notes after them.", "structure": {"cell": {"a": 6.435, "b": 6.959, "c": 7.503, "alpha": 82.55, "beta": 105.49, "gamma": 115.61}, "sites": [["K", "1a", 0, 0, 0], ["Ag", "1a", 0.7494, 0.3669, 0.2485], ["Au", "1a", 0.417, 0.4286, 0.5609], ["Br", "1a", 0.1247, 0.5897, 0.1411], ["Br", "1a", 0.3862, 0.1289, 0.393], ["Br", "1a", 0.4596, 0.7072, 0.7509], ["Br", "1a", 0.5623, 0.1356, -0.0387], ["Br", "1a", 0.8031, 0.652, 0.487], ["Br", "1a", 1.0141, 0.2125, 0.5973]], "relaxed_in": "r²SCAN+rVV10", "before_relaxation": {"source": "a calculated one from the Alexandria database", "space_group": "P1", "cell": {"a": 6.545, "b": 7.158, "c": 8.093, "alpha": 91.35, "beta": 103.93, "gamma": 110.31}, "sites": [["K", "1a", 0, 0, 0], ["Ag", "1a", 0.6993, 0.4378, 0.3306], ["Au", "1a", 0.3535, 0.5004, 0.6355], ["Br", "1a", 0.0537, 0.6707, 0.2651], ["Br", "1a", 0.3401, 0.2232, 0.4256], ["Br", "1a", 0.4051, 0.7683, 0.8597], ["Br", "1a", 0.5938, 0.1773, 0.0698], ["Br", "1a", 0.7114, 0.7142, 0.5711], ["Br", "1a", 0.987, 0.2877, 0.6773]]}}, "values": {"formation_energy_eV_per_atom": -0.582, "energy_above_hull_meV_per_atom": 77, "cohesive_energy_eV_per_atom": 2.45, "band_gap_eV": 0.33, "gap_is_direct": false, "least_direct_gap_eV": 0.85, "density_g_per_cm3": 4.68, "volume_Å3_per_atom": 32.44, "magnetic_order": "ferromagnetic", "kind_of_order_is_decided_in_this_method": false, "net_moment_μB_per_formula_unit": 1.0, "formation_energy_with_spin_orbit_eV_per_atom": -0.582, "band_gap_with_spin_orbit_eV": 0.33, "dimensions_of_bonding": 3, "is_polar": true, "nearest_neighbours_Å": {"Au–Br": 2.43, "Ag–Br": 2.52, "K–Br": 3.19}, "neighbours": {"K": "7 Br (6 at 3.19 to 3.41 and 1 at 4.05 Å) [2 more Br at 4.28 to 4.41 Å]", "Ag": "5 Br (4 at 2.52 to 2.69 and 1 at 3.06 Å)", "Au": "4 Br at 2.43 to 2.48 Å [AuBr₄ square]", "Br1": "1 Ag at 2.52 Å and 2 K at 3.27 and 4.05 Å", "Br2": "1 Au at 2.48 Å, 1 Ag at 2.63 Å (Au–Br–Ag 94°) and 1 K at 3.24 Å", "Br3": "1 Au at 2.43 Å and 1 K at 3.34 Å", "Br4": "1 Ag at 2.55 Å and 2 K at 3.27 and 3.41 Å", "Br5": "1 Au at 2.46 Å and 1 Ag at 2.69 Å (Au–Br–Ag 93°)", "Br6": "1 Au at 2.44 Å, 1 Ag at 3.06 Å and 1 K at 3.19 Å"}, "shortest_distances_of_other_pairs_Å": {"Ag–Au": 3.74}, "lowest_mixture_of_other_formulas": [{"formula": "KAuBr4", "space_group": "P2_1/c", "share_of_atoms": 0.667, "formation_energy_eV_per_atom": -0.835, "structure_is_from": "the Materials Project"}, {"formula": "Ag3Br4", "space_group": "C2/m", "share_of_atoms": 0.259, "formation_energy_eV_per_atom": -0.397, "structure_is_by_analogy": true}, {"formula": "Br2", "share_of_atoms": 0.074}], "energy_above_that_mixture_meV_per_atom": 77}, "notes_on_the_results": {"notes": ["DFT reaches this structure both by itself and after a learned potential has taken the relaxation's first steps. No distortion of lower symmetry was looked for, except any that an order of spins or orbitals brings, so the crystal may be unstable against one.", "The crystal's relaxation moved far from the starting structure.", "Through its 5 Br, Ag shares an edge with 1 Au, and a corner with 1 Au. Through its 4 Br, Au shares an edge with 1 Ag, and a corner with 1 Ag. That count leaves out K.", "The magnetic order is undecided, since the lowest states are too close to rank with confidence.", "The band gap runs from the top of the valence bands at a point near k = (0.26, −0.27, 0.23) in the majority spin to the bottom of the conduction bands at the zone-boundary point k = (0.5, 0, −0.5) in the other. The least direct gap within one spin lies at the zone-boundary point k = (0.5, 0, −0.5). Here k is in the reciprocal axes of the conventional cell.", "In r²SCAN+rVV10, a gap as narrow as this crystal's is often half the real one, or less."], "on_the_method": {"known_error": "On compounds with a large volume per atom in our tests, it missed measured formation enthalpies by 0.06 eV per atom and volumes by 1.7% on average. Its competing phases and elements may have used any of our builds. Put on one zero, their energies agreed within 0.13 meV per atom in nine of ten, but about one magnetic run in fifty ended in another state."}}, "run_times": {"relaxation_and_ground_state": ["The learned potential PET-MAD, first guess at the structure, which DFT may not use (9 atoms): 15 s on 4 vCPUs (AMD EPYC).", "r²SCAN+rVV10 single point, 24 runs (spin-polarised): from 10 s (9 atoms, 48 k-points, light settings) to 85 s (18 atoms, 90 k-points) on 16 vCPUs (Intel Xeon), summing to 11 min.", "r²SCAN+rVV10 single point (9 atoms, 48 k-points, light settings): 16 s on 4 vCPUs (Intel Xeon).", "r²SCAN+rVV10 relaxation, 4 runs (9 atoms, spin-polarised): from 24 s (48 k-points, 2 steps) to 56 s (60 k-points, 10 steps) on 16 vCPUs (Intel Xeon), summing to 2.5 min.", "r²SCAN+rVV10 single point with band energies, 4 runs (9 atoms, spin-polarised): from 28 s (48 k-points, bands at 17 k-points) to 99 s (180 k-points, bands at 252 k-points) on 16 vCPUs (Intel Xeon), summing to 3.5 min.", "r²SCAN+rVV10+SOC single point with band energies (9 atoms, 48 k-points, bands at 17 k-points): 35 s on 16 vCPUs (Intel Xeon).", "Together these used 4.7 vCPU-hours."]}}